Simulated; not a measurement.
{"formula": "CaMg2TeO6", "space_group": "R3", "property": "band gap", "method": {"name": "HSE06, without phonons or spin–orbit coupling, but for the values that name the coupling", "program": "dft", "known_error": "In our tests on crystals other than halides to which it gave 4 to 6 eV, HSE06 missed 14 measured band gaps by 0.4 eV on average, nearly always too narrow, and 28 edges of absorption by as much, either way."}, "notes": ["HSE06's band edges were sought on its k-mesh, at points where the ground state's bands lie at or near their edges, and where its own levels pointed to a narrower gap. So a place that symmetry doesn't fix is usually taken from those bands, and is only rough.", "The change that spin–orbit coupling makes to the gap is from HSE06 made self-consistent with it.", "Coordinates of k are in the reciprocal axes of the conventional cell."], "structure": {"cell": {"a": 5.295, "c": 14.387}, "sites": [["Ca", "3a", 0, 0, 0], ["Mg", "3a", 0, 0, 0.2115], ["Mg", "3a", 0, 0, 0.7214], ["Te", "3a", 0, 0, 0.5185], ["O", "9b", 0.0248, 0.3436, 0.1175], ["O", "9b", 0.0714, 0.7004, 0.272]], "relaxed_in": "r²SCAN", "starting_structure": "a calculated one from the Alexandria database"}, "values": {"band_gap_eV": 5.0, "gap_type": "indirect", "valence_top_at": "near k = (0.22, 0.23, 0.78)", "conduction_bottom_at": "Γ", "least_direct_gap_eV": 5.27, "least_direct_gap_at": "Γ", "band_gap_with_spin_orbit_eV": 5.0, "least_direct_gap_with_spin_orbit_eV": 5.26}, "ground_state": {"method": "r²SCAN", "program": "dft", "energy_above_hull_meV_per_atom": 49, "band_gap_eV": 3.86, "band_gap_with_spin_orbit_eV": 3.86, "magnetic_order": "none"}, "run_times": {"this_property": ["HSE06 single point with band energies, 2 runs (10 atoms, 50 k-points): 11 s (bands at 1 k-point) and 16 s (bands at 3 k-points) on 16 vCPUs (AMD EPYC).", "HSE06+SOC single point with band energies (10 atoms, 50 k-points, bands at 1 k-point): 38 s on 16 vCPUs (AMD EPYC).", "Together these used 17 vCPU-minutes."]}}